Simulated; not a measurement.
{"formula": "Cu2CdTe3O8Cl2", "space_group": "P2/c", "property": "orbital make-up of the electronic states", "method": {"name": "r²SCAN+U+rVV10 (U = 3 eV on Cu), with Löwdin's projections of the states", "program": "our DFT code", "known_error": "In our tests on eleven compounds of Cr to Ni, VASP's U, which acts on other orbitals than our DFT code's, gave the d states 1 to 9 points more of the valence edge, in one made the lowest empty state another band's, and moved the d states' centre up by up to 0.4 eV and the anion's p down by up to 0.6 in the five where those were compared, while another choice of orbitals often changes a share by 10 to 60% of itself."}, "notes": ["Our DFT code projects the states on free atoms' orbitals, made orthogonal by Löwdin's method, and our own script averages over energy, so counts and shares are approximate.", "A shell's centre is the mean energy of the middle 80% of its filled states, over all its element's atoms, and its marks are the means around their 10% and 90% points. Its count includes its share of the bonds, so a formally empty shell has one too.", "What a shell has below the lowest energy that is counted, as in the 2s bands of N, O and F, is left out, so its count can be short.", "In our tests against measurement (in arXiv:1505.05245 and arXiv:2007.11150), r²SCAN put the d states of Zn and Cd 1.6 to 3.2 eV too high.", "Energies are from the valence-band top, and states are counted down to −12 eV, or −17 for Cd 4d and Te 5s. A shell may have gaps between its marks, so its centre is a mean and needn't be a level. Weight in a distant band can pull a mark far out, and the centre too.", "The U lowers the filled states of the shell that it acts on and raises the empty ones, so these figures depend on its size.", "The shares of the highest filled and the lowest empty state are means over any states that are degenerate with them. Those within 0.3 eV can differ, since a flatter band nearby can outweigh that state.", "The rest of the states lies in shells that aren't named, such as most elements' outer s, or in no orbital, as between the atoms. Most metals' empty p shells aren't projected on, so their neighbours' counts and shares take in part of that weight.", "These states are calculated without spin–orbit coupling, which would split Te 5p.", "The remaining notes are on the crystal's structure and ground state.", "In our tests on ten oxides and oxychlorides of divalent Cu, the gap in r²SCAN with a U missed measured ones by 0.4 eV on average, and was from 1.0 too narrow to 0.4 too wide.", "r²SCAN+U+rVV10 can choose the wrong magnetic order, or give one to a crystal that really has none."], "caution": "The crystal's structure or ground state is in some doubt; see the notes after the results.", "values": {"filled_shells": {"Cu 3d": {"electrons_per_atom": 9.2, "centre_eV": -3.24, "lower_mark_eV": -5.4, "upper_mark_eV": -1.3}, "Cd 4d": {"electrons_per_atom": 10.0, "centre_eV": -6.71, "lower_mark_eV": -7.0, "upper_mark_eV": -5.1}, "Te 5s": {"electrons_per_atom": 1.4, "centre_eV": -8.37, "lower_mark_eV": -10.7, "upper_mark_eV": -1.1}, "Te 5p": {"electrons_per_atom": 1.9, "centre_eV": -4.31, "lower_mark_eV": -6.5, "upper_mark_eV": -1.2}, "Cl 3p": {"electrons_per_atom": 5.6, "centre_eV": -1.7, "lower_mark_eV": -3.8, "upper_mark_eV": -0.6}, "O 2p": {"electrons_per_atom": 5.0, "centre_eV": -3.0, "lower_mark_eV": -6.5, "upper_mark_eV": -0.8}}, "shares_within_0.3_eV_of_the_valence_band_top_percent": {"O 2p": 62, "Cu 3d": 18, "Cl 3p": 9, "Te 5p": 4, "Te 5s": 3, "the rest": 4}, "shares_within_0.3_eV_of_the_conduction_band_bottom_percent": {"Cu 3d": 62, "O 2p": 24, "Te 5p": 6, "Cl 3p": 1, "the rest": 6}, "shares_of_the_highest_filled_state_percent": {"O 2p": 68, "Cu 3d": 18, "Te 5p": 5, "Te 5s": 3, "Cl 3p": 3, "the rest": 4}, "shares_of_the_lowest_empty_state_percent": {"Cu 3d": 64, "O 2p": 22, "Te 5p": 5, "Cl 3p": 1, "the rest": 7}}, "structure": {"cell": {"a": 8.505, "b": 7.897, "c": 7.924, "beta": 100.05}, "sites": [["Cu", "4g", 0.3565, 0.0979, 0.4139], ["Cd", "2e", 0, 0.8338, 0.25], ["Te", "2e", 0, 0.2523, 0.25], ["Te", "4g", 0.3379, 0.3314, 0.0678], ["Cl", "4g", 0.259, 0.2954, 0.6843], ["O", "4g", 0.1178, 0.262, 0.0294], ["O", "4g", 0.1303, 0.0773, 0.3567], ["O", "4g", 0.352, 0.3211, 0.3094], ["O", "4g", 0.4114, 0.1059, 0.0511]], "relaxed_in": "r²SCAN+U+rVV10 (U = 3 eV on Cu)", "starting_structure": "a calculated one from the Materials Cloud three-dimensional crystals database, as copied in the data set Massive Atomic Diversity"}, "ground_state": {"method": "r²SCAN+U+rVV10", "program": "our DFT code", "energy_above_hull_meV_per_atom": 5, "magnetic_order": "antiferromagnetic"}, "notes_on_the_results": {"notes": ["The remaining notes are on the crystal's structure and ground state.", "The electrons with a U may settle in several states, and this is the lowest that a search found in this cell."]}, "run_times": {"this_property": ["Our DFT code, r²SCAN+U+rVV10 single point with density of states (32 atoms, 48 k-points, 7×7×7 k-mesh for the density of states, spin-polarised): 8.2 min on 16 vCPUs (AMD EPYC)."]}}